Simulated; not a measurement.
{"formula": "Li2(OH)I", "space_group": "Pnma", "property": "infrared spectrum", "method": {"name": "r²SCAN, from the harmonic vibrations at Γ and the Born charges", "program": "dft", "known_error": "In our tests of r²SCAN on 200 measured infrared and Raman lines of 41 crystals, half of the frequencies were within 1.6% and nine in ten within 7%, soft ones worst, but no intensity was compared with a measurement."}, "notes": ["By symmetry, the optical modes are 9Ag + 6B1g + 9B2g + 6B3g, seen in Raman spectra alone; 8B1u + 5B2u + 8B3u, seen in infrared spectra alone; and 6Au, seen in neither.", "Only a few kinds of bond are examined in naming a mode's motion, so it may also stretch others.", "The lines are at their harmonic, transverse frequencies. Stability away from Γ wasn't calculated. Intensities are areas, averaged over directions and for a mole of the formula as it's written. A relative one has the largest as 100, and is null where symmetry forbids the line. Brackets give the direction of the field that is absorbed. Only the main shares of the kinetic energy are given.", "Harmonic stretches of bonds to H lie several per cent above the real ones.", "The values leave out spin–orbit coupling.", "The remaining notes are on the crystal's structure and ground state.", "The gap in r²SCAN is typically 20 to 30% too narrow, by our tests.", "With spin–orbit coupling a gap in r²SCAN is usually too narrow, so it needn't be nearer the real one than the gap without."], "caution": "Some of these results are doubtful; see the notes after them.", "values": {"infrared_active_lines": 21, "strongest_line_cm-1": 3690, "its_intensity_km_per_mol": 388, "total_intensity_km_per_mol": 1880, "highest_polar_longitudinal_frequency_cm-1": 3700, "lines": [{"frequency_cm-1": 30, "symmetry": "B3g", "relative_intensity": null, "raman_active": true, "kinetic_energy": "I 97%"}, {"frequency_cm-1": 42, "symmetry": "Ag", "relative_intensity": null, "raman_active": true, "kinetic_energy": "I 91%"}, {"frequency_cm-1": 49, "symmetry": "B3u (∥ a)", "relative_intensity": 0, "raman_active": false, "kinetic_energy": "I 81%"}, {"frequency_cm-1": 51, "symmetry": "B1u (∥ c)", "relative_intensity": 0, "raman_active": false, "kinetic_energy": "I 91%"}, {"frequency_cm-1": 54, "symmetry": "B2g", "relative_intensity": null, "raman_active": true, "kinetic_energy": "I 97%"}, {"frequency_cm-1": 55, "symmetry": "Au", "relative_intensity": null, "raman_active": false, "kinetic_energy": "I 99%"}, {"frequency_cm-1": 57, "symmetry": "B1g", "relative_intensity": null, "raman_active": true, "kinetic_energy": "I 100%"}, {"frequency_cm-1": 57, "symmetry": "Ag", "relative_intensity": null, "raman_active": true, "kinetic_energy": "I 96%"}, {"frequency_cm-1": 64, "symmetry": "Au", "relative_intensity": null, "raman_active": false, "kinetic_energy": "O 53%, Li 41%", "motion": "shifts OH groups"}, {"frequency_cm-1": 68, "symmetry": "B2u (∥ b)", "relative_intensity": 3, "raman_active": false, "kinetic_energy": "O 42%, Li 35%, I 17%"}, {"frequency_cm-1": 87, "symmetry": "B2g", "relative_intensity": null, "raman_active": true, "kinetic_energy": "I 99%"}, {"frequency_cm-1": 145, "symmetry": "B1u (∥ c)", "relative_intensity": 2, "raman_active": false, "kinetic_energy": "O 53%, Li 36%", "motion": "shifts OH groups"}, {"frequency_cm-1": 156, "symmetry": "B3u (∥ a)", "relative_intensity": 4, "raman_active": false, "kinetic_energy": "O 37%, Li 31%, I 29%"}, {"frequency_cm-1": 159, "symmetry": "B3u (∥ a)", "relative_intensity": 2, "raman_active": false, "kinetic_energy": "O 54%, Li 33%", "motion": "shifts OH groups"}, {"frequency_cm-1": 166, "symmetry": "B1u (∥ c)", "relative_intensity": 9, "raman_active": false, "kinetic_energy": "O 45%, Li 31%, I 21%"}, {"frequency_cm-1": 185, "symmetry": "Ag", "relative_intensity": null, "raman_active": true, "kinetic_energy": "Li 50%, O 29%"}, {"frequency_cm-1": 194, "symmetry": "B2g", "relative_intensity": null, "raman_active": true, "kinetic_energy": "Li 46%, O 41%"}, {"frequency_cm-1": 212, "symmetry": "B1g", "relative_intensity": null, "raman_active": true, "kinetic_energy": "Li 100%"}, {"frequency_cm-1": 215, "symmetry": "B3g", "relative_intensity": null, "raman_active": true, "kinetic_energy": "Li 97%"}, {"frequency_cm-1": 222, "symmetry": "Au", "relative_intensity": null, "raman_active": false, "kinetic_energy": "Li 95%"}, {"frequency_cm-1": 224, "symmetry": "B2u (∥ b)", "relative_intensity": 10, "raman_active": false, "kinetic_energy": "Li 92%"}, {"frequency_cm-1": 274, "symmetry": "B2g", "relative_intensity": null, "raman_active": true, "kinetic_energy": "O 91%", "motion": "shifts OH groups"}, {"frequency_cm-1": 275, "symmetry": "Ag", "relative_intensity": null, "raman_active": true, "kinetic_energy": "O 90%", "motion": "shifts OH groups"}, {"frequency_cm-1": 279, "symmetry": "Ag", "relative_intensity": null, "raman_active": true, "kinetic_energy": "Li 49%, O 49%"}, {"frequency_cm-1": 310, "symmetry": "B2g", "relative_intensity": null, "raman_active": true, "kinetic_energy": "Li 58%, O 42%"}, {"frequency_cm-1": 326, "symmetry": "Au", "relative_intensity": null, "raman_active": false, "kinetic_energy": "Li 100%"}, {"frequency_cm-1": 327, "symmetry": "B2u (∥ b)", "relative_intensity": 0, "raman_active": false, "kinetic_energy": "Li 100%"}, {"frequency_cm-1": 359, "symmetry": "B3g", "relative_intensity": null, "raman_active": true, "kinetic_energy": "Li 88%"}, {"frequency_cm-1": 360, "symmetry": "B1g", "relative_intensity": null, "raman_active": true, "kinetic_energy": "Li 94%"}, {"frequency_cm-1": 363, "symmetry": "B3g", "relative_intensity": null, "raman_active": true, "kinetic_energy": "O 56%, Li 40%", "motion": "shifts OH groups"}, {"frequency_cm-1": 364, "symmetry": "B1g", "relative_intensity": null, "raman_active": true, "kinetic_energy": "O 62%, Li 33%", "motion": "shifts OH groups"}, {"frequency_cm-1": 380, "symmetry": "B1u (∥ c)", "relative_intensity": 64, "raman_active": false, "kinetic_energy": "Li 70%, O 29%"}, {"frequency_cm-1": 426, "symmetry": "B3u (∥ a)", "relative_intensity": 1, "raman_active": false, "kinetic_energy": "Li 68%, O 30%"}, {"frequency_cm-1": 448, "symmetry": "B3u (∥ a)", "relative_intensity": 86, "raman_active": false, "kinetic_energy": "Li 59%, O 38%"}, {"frequency_cm-1": 479, "symmetry": "Au", "relative_intensity": null, "raman_active": false, "kinetic_energy": "Li 59%, O 41%"}, {"frequency_cm-1": 479, "symmetry": "B2u (∥ b)", "relative_intensity": 80, "raman_active": false, "kinetic_energy": "Li 59%, O 41%"}, {"frequency_cm-1": 489, "symmetry": "Ag", "relative_intensity": null, "raman_active": true, "kinetic_energy": "Li 82%, O 17%"}, {"frequency_cm-1": 490, "symmetry": "B1g", "relative_intensity": null, "raman_active": true, "kinetic_energy": "Li 72%, O 28%"}, {"frequency_cm-1": 490, "symmetry": "B1u (∥ c)", "relative_intensity": 11, "raman_active": false, "kinetic_energy": "Li 59%, O 31%"}, {"frequency_cm-1": 491, "symmetry": "B3g", "relative_intensity": null, "raman_active": true, "kinetic_energy": "Li 71%, O 29%"}, {"frequency_cm-1": 496, "symmetry": "B2g", "relative_intensity": null, "raman_active": true, "kinetic_energy": "Li 86%"}, {"frequency_cm-1": 534, "symmetry": "Ag", "relative_intensity": null, "raman_active": true, "kinetic_energy": "Li 98%"}, {"frequency_cm-1": 541, "symmetry": "B2g", "relative_intensity": null, "raman_active": true, "kinetic_energy": "Li 97%"}, {"frequency_cm-1": 560, "symmetry": "B1u (∥ c)", "relative_intensity": 5, "raman_active": false, "kinetic_energy": "Li 89%"}, {"frequency_cm-1": 569, "symmetry": "B3u (∥ a)", "relative_intensity": 0, "raman_active": false, "kinetic_energy": "Li 91%"}, {"frequency_cm-1": 705, "symmetry": "B3u (∥ a)", "relative_intensity": 38, "raman_active": false, "kinetic_energy": "H 93%", "motion": "turns OH groups"}, {"frequency_cm-1": 722, "symmetry": "Ag", "relative_intensity": null, "raman_active": true, "kinetic_energy": "H 89%", "motion": "turns OH groups"}, {"frequency_cm-1": 723, "symmetry": "B1g", "relative_intensity": null, "raman_active": true, "kinetic_energy": "H 95%", "motion": "turns OH groups"}, {"frequency_cm-1": 727, "symmetry": "B3g", "relative_intensity": null, "raman_active": true, "kinetic_energy": "H 94%", "motion": "turns OH groups"}, {"frequency_cm-1": 735, "symmetry": "B1u (∥ c)", "relative_intensity": 3, "raman_active": false, "kinetic_energy": "H 87%", "motion": "turns OH groups"}, {"frequency_cm-1": 743, "symmetry": "B2g", "relative_intensity": null, "raman_active": true, "kinetic_energy": "H 88%", "motion": "turns OH groups"}, {"frequency_cm-1": 767, "symmetry": "Au", "relative_intensity": null, "raman_active": false, "kinetic_energy": "H 90%", "motion": "turns OH groups"}, {"frequency_cm-1": 768, "symmetry": "B2u (∥ b)", "relative_intensity": 41, "raman_active": false, "kinetic_energy": "H 90%", "motion": "turns OH groups"}, {"frequency_cm-1": 3688, "symmetry": "B3u (∥ a)", "relative_intensity": 23, "raman_active": false, "kinetic_energy": "H 94%", "motion": "stretches O–H"}, {"frequency_cm-1": 3689, "symmetry": "Ag", "relative_intensity": null, "raman_active": true, "kinetic_energy": "H 94%", "motion": "stretches O–H"}, {"frequency_cm-1": 3690, "symmetry": "B1u (∥ c)", "relative_intensity": 100, "raman_active": false, "kinetic_energy": "H 94%", "motion": "stretches O–H"}, {"frequency_cm-1": 3691, "symmetry": "B2g", "relative_intensity": null, "raman_active": true, "kinetic_energy": "H 94%", "motion": "stretches O–H"}]}, "structure": {"cell": {"a": 10.335, "b": 5.556, "c": 6.664}, "sites": [["Li", "8d", 0.1095, 0.0004, 0.061], ["O", "4c", 0.4804, 0.25, 0.4177], ["H", "4c", 0.4499, 0.25, 0.2804], ["I", "4c", 0.3258, 0.25, 0.9154]], "relaxed_in": "r²SCAN", "starting_structure": "a calculated one from the Materials Project"}, "ground_state": {"method": "r²SCAN", "program": "dft", "energy_above_hull_meV_per_atom": 0, "magnetic_order": "none"}, "notes_on_the_results": {"notes": ["The second strongest line, at 448 cm⁻¹, is 86% as strong as the strongest, so a small error could make them change places.", "The Born charges, as means over directions and each element's atoms, are 1.01 for Li, −1.46 for O, 0.42 for H and −0.98 for I.", "The remaining notes are on the crystal's structure and ground state.", "The competing phase LiI in space group P6_3mc has its ions in tetrahedra, and isn't the usual form, which is rock salt."]}, "run_times": {"this_property": ["r²SCAN DFPT Γ-point phonons, permittivity and Born charges with their ground state (20 atoms, 24 k-points, further k-points of its own for the field's response): 28 s on 16 vCPUs (AMD EPYC)."]}}